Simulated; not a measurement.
{"material": "amorphous Al₅₁Ca₄₉ oxide", "nominal_atomic_percent": {"Al": 22.62, "Ca": 21.73, "O": 55.65}, "how_its_cells_were_made": "The learned potential PET-MAD-S 1.6 cooled 6 melts of about 97 atoms (starting temperature 3200 to 3800 K) at 71 to 83 K/ps, with its pressure corrected to DFT's, to 45% of their starting temperature, and then to 300 K in a few ps. VASP, in r²SCAN+rVV10 without spin, then relaxed each glass's atoms and volume at 0 K. Springs kept the hot anions from pairing. So fast a quench leaves more disorder than a real glass has, and the composition may really crystallise or unmix.", "cell": "Number 6 of 6. One cell's values scatter about the glass's.", "atoms_in_the_cell": {"Al": 22, "Ca": 21, "O": 54}, "structure": {"method": "A learned potential's quench, last relaxed in r²SCAN+rVV10 by our DFT code.", "cubic_cell_side_angstrom": 10.939, "positions_angstrom": {"Al": [[4.31, 5.78, 4.39], [7.91, 1.39, 3.83], [5.45, 1.54, 5.55], [4.04, 3.61, 2.26], [4.85, 3.44, 10.53], [9.59, 2.08, 1.32], [4.95, 6.69, 9.33], [2.13, 2.88, 9.07], [5.87, 9.64, 7.27], [5.09, 6.85, 6.47], [3.83, 0.71, 2.99], [6.61, 10.03, 2.44], [7.04, 7.34, 3.86], [9.97, 8.52, 4.63], [8.8, 2.76, 6.59], [9.28, 1.69, 9.12], [10.9, 3.03, 5.18], [2.51, 6.24, 2.24], [9.76, 6.84, 9.78], [10.59, 3.95, 10.56], [3.18, 9.21, 8.77], [0.21, 5.57, 4.5]], "Ca": [[0.9, 0.54, 6.81], [9.42, 10.1, 1.31], [6.72, 5.76, 0.67], [1.08, 3.34, 2.53], [8.58, 10.71, 6.65], [8.24, 6.95, 7.09], [7.29, 8.67, 10.02], [0.66, 10.82, 3.6], [6.73, 1.44, 0.68], [10.79, 7.13, 1.56], [2.97, 3.56, 6.22], [7.82, 4.26, 3.96], [10.74, 4.73, 7.72], [2.01, 0.94, 0.45], [1.66, 7.14, 6.9], [2.36, 5.75, 10.26], [0.26, 9.38, 9.13], [4.65, 1.28, 8.42], [4.09, 9.17, 4.33], [6.6, 3.95, 8.06], [3.71, 8.87, 0.94]], "O": [[7.55, 6.15, 2.69], [1.02, 5.74, 2.98], [5.96, 6.4, 7.88], [10.38, 8.84, 2.93], [4.8, 9.93, 8.66], [9.06, 1.88, 5.07], [5.99, 8.6, 3.21], [8.05, 1.81, 7.82], [2.94, 4.73, 1.43], [8.19, 2.25, 2.34], [4.07, 4.16, 3.91], [1.93, 9.33, 7.54], [2.75, 10.28, 2.67], [10.16, 3.71, 1.26], [6.1, 2.53, 9.75], [10.09, 4.21, 4.1], [10.22, 0.3, 8.49], [10.93, 7.12, 5.22], [7.28, 9.99, 0.84], [1.96, 4.5, 8.41], [0.94, 2.75, 10.37], [8.92, 1.29, 10.82], [3.38, 7.4, 8.87], [5.05, 2.78, 6.76], [3.66, 6.98, 3.31], [9.54, 3.48, 9.27], [7.44, 9.03, 7.77], [10.46, 9.97, 5.5], [10.92, 5.68, 10.46], [4.77, 5.05, 9.89], [3.48, 2.45, 10.16], [5.47, 7.55, 10.76], [8.31, 7.9, 4.95], [1.12, 1.94, 4.53], [6.16, 0.2, 6.48], [2.08, 7.33, 0.97], [8.08, 6.42, 9.83], [2.43, 9.92, 10.23], [7.92, 10.66, 3.43], [6.53, 2.27, 4.4], [4.13, 0.69, 4.7], [8.3, 4.45, 6.53], [10.41, 7.1, 8.16], [4.92, 8.55, 6.28], [10.92, 1.01, 1.78], [5.47, 3.59, 1.25], [3.61, 6.03, 6.01], [9.88, 8.36, 10.72], [10.55, 2.68, 6.87], [1.01, 4.6, 5.71], [3.13, 2.11, 2.2], [2.46, 1.8, 7.76], [5.95, 6.32, 4.95], [5.28, 0.21, 2.12]]}}, "density": {"method": "The volume that VASP's r²SCAN+rVV10 gave after the learned potential's quench.", "known_error": "It was 4% from the measured density (root mean square) in 45 oxide glasses and dense films.", "g_per_cm3": 2.92}, "thermal_conductivity": {"method": "Calculated by the harmonic theory of Allen and Feldman, in r²SCAN+rVV10 without spin, by our plane-wave PAW DFT code. That relaxed the cell's atoms again at its volume, to 0.003 eV/Å, and found its force constants by perturbation theory, at 500 eV and Γ. They were interpolated to 4×4×4 wavevectors, with the long-ranged forces of the Born charges. A mode's diffusivity sums its couplings to the others by the heat flux, and we gave that sum's delta function a Gaussian's standard deviation of 1.2 meV, which is four spacings of the lower half of the modes. The modes have Bose–Einstein statistics, and the structure is frozen at every temperature. Anharmonicity, the long free paths of sound waves, any electrons' heat and a film's interfaces are left out.", "known_error": "It usually reads low, and it failed its check on films. For about 55 bulk oxide glasses at room temperature, it gave a median 0.8 of the measured value, and 0.65 to 1.1 for eight in ten. About a quarter of those were measured as diffusivities, which we multiplied by our own heat capacities. For 19 oxide and nitride films the median was 0.8 too, but that range was 0.5 to 1.6, and it predicted the changes between one laboratory's films no better than assuming none. In–Zn and In–Ga–Zn oxides read 0.45 to 0.75, and no oxide of Hf or Zr could be checked. Other temperatures are nearly unchecked, and the cold values can be much lower still, as Si₃N₄'s was at 100 K.", "at_300_k_w_per_m_k": 1.01, "along_x_y_and_z_at_300_k_w_per_m_k": [0.885, 1.02, 1.11], "by_temperature_w_per_m_k": {"100 K": 0.515, "150 K": 0.719, "200 K": 0.852, "250 K": 0.942, "300 K": 1.01, "400 K": 1.08, "500 K": 1.13, "600 K": 1.15}}, "dielectric_response": {"method": "Perturbation theory in r²SCAN+rVV10 by our DFT code, on a shifted 2×2×2 mesh, with the ions' part from the harmonic modes at Γ. One soft mode can dominate that part in a cell.", "known_error": "These weren't themselves checked against measurements. In 356 oxide cells both constants were a median 2% above those of a method in VASP, whose static constant erred by about 25% against measured oxides. That one was 1.6 to 1.8 times too high for five of nine films with much La or Zr, and only 0.4 to 0.6 of the four highest measured constants, those of Nb₂O₅, SrTa₂O₆, LaLuO₃ and a bismuth borate.", "electronic_dielectric_constant": 2.89, "static_dielectric_constant": 10.9, "mean_born_charges_e": {"Al": 2.44, "Ca": 2.32, "O": -1.9}}, "run_times": ["r²SCAN+rVV10 relaxation, perturbation theory with a field and Allen–Feldman sums in our DFT code (97 atoms): 354 s on 16 vCPUs (AMD EPYC)."]}